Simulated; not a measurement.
{"material": "amorphous Sb₄₀Ge₂₉Te₃₁", "family": "selector and phase-change alloys", "design": {"base": "Ge", "second": "Sb", "second_percent": 40, "third": "Te", "third_percent": 31, "fourth": null, "fourth_percent": 0}, "nominal_atomic_percent": {"Ge": 29.0, "Sb": 40.0, "Te": 31.0}, "method": "One cell of this glass, which learned potentials quenched from the melt and DFT then relaxed. One cell's values scatter about the glass's. The melts were cooled under a load, which was chosen to bring six trial glasses near their measured densities. So fast a quench leaves more disorder than a real glass has, and the composition may really crystallise or unmix. The cells were relaxed in r²SCAN+rVV10 at one k-point, without spin, first by VASP and then more tightly by our DFT code, which moved this cell's atoms by up to 0.57 Å. The density, the neighbours, the spectrum and HSE06's levels are our DFT code's, of the cells as it left them. The moduli, the formation energy and any dielectric constant are VASP's, of the cells as VASP had left them. A cell counts as relaxed if no force is over 0.15 eV/Å. A learned potential proposes how the ions follow a strain or a field, and directions in which it slides are pinned. That can leave one cell's modulus a fifth too high. The moduli are Voigt's averages, an upper bound. Neighbours are counted within 0.4 Å of the sum of their covalent radii but not across four-membered rings, and their means are over the atoms. The mean bond length averages each kind of bond's median. The formation energy is from the elements' crystals and molecules, whose runs had their own cutoff and k-meshes, with no correction. The electrons' responses are plain r²SCAN's. The spectrum is our DFT code's, of independent electrons on a 2×2×2 mesh, with the empty bands raised by HSE06's shift. Tauc's line is fitted where α is 100,000 to 400,000 per cm. The index is at 1550 nm, from that spectrum alone. The index leaves out the defects' absorption, below the Tauc gap or under 0.25 eV in r²SCAN. A nearly gapless cell's index can be a fifth from the others'. In plain r²SCAN this cell's gap is 0.31 eV at Γ, but 0.03 eV on the spectrum's mesh, so a gap at Γ overstates its band gap.", "check_against_measurements": {"summary": "Against measurements on chalcogenide films and glasses, this method's mean error, and its root-mean-square error in a change, were: density 3% low and 4% (32 cases, and 1 with no value); Young's modulus 14% low and 20% (32 cases); index 7% high and 11% (18 cases); dielectric constant κ 4% high and 24% (8 cases, and 2 with no value); Tauc gap 22% low and 29% (27 cases). Over amorphous materials of all sorts, they were 1% high and 2% for 50 bond lengths, and 1% high and 13% for 53 coordination numbers. Between like materials the Tauc gap did no better than predicting no change. There were too few cases to judge dielectric constant κ. No formation energy or thermal conductivity was compared. The check didn't have our DFT code's relaxation, spectra and levels, so the errors with those are untested.", "properties": {"density": {"bar": "met", "least_change_taken_as_resolved": "10%"}, "Young's modulus": {"bar": "missed, with an error in a change of 20%, against a bar of 13% and 44% for predicting no change", "least_change_taken_as_resolved": "22%"}, "refractive index": {"bar": "missed, with an error in a change of 11%, against a bar of 3.5% and 22% for predicting no change", "least_change_taken_as_resolved": "13%"}, "mean bond length": {"bar": "missed, with an error in a change of 2.7% among films, against a bar of 2% and 22% for predicting no change", "least_change_taken_as_resolved": "4%"}, "mean coordination number": {"bar": "missed, with an error in a change of 13% (15% among films), against a bar of 10% and 69% for predicting no change", "least_change_taken_as_resolved": "17%"}}, "failed": {"Tauc gap, between like materials": "an error in a change of 29%, against a bar of 9% and 24% for predicting no change"}}, "atoms_in_the_cell": {"Ge": 29, "Sb": 40, "Te": 31}, "density_g_per_cm3": 5.716, "youngs_modulus_gpa": null, "mean_coordination": 3.08, "mean_bond_length_angstrom": 2.738, "formation_energy_ev_per_atom": 0.09, "refractive_index": 5.043, "bulk_modulus_gpa": null, "shear_modulus_gpa": null, "hse06_gap_between_levels_at_gamma_ev": 0.474, "failures": ["It gave no response to a field. As VASP had left it, its gap in r²SCAN is under 0.25 eV, which is too narrow for a finite field."], "structure_from_the_learned_potential": {"cubic_cell_side_angstrom": 14.568, "positions_angstrom": {"Ge": [[3.713, 7.009, 12.399], [2.388, 13.627, 6.477], [11.959, 7.675, 1.233], [4.923, 8.073, 4.309], [3.094, 1.459, 5.581], [9.366, 9.902, 9.305], [9.072, 14.549, 12.487], [2.602, 0.056, 8.776], [0.45, 3.812, 8.434], [2.398, 2.451, 9.098], [2.334, 5.349, 11.379], [0.268, 10.597, 2.81], [0.43, 5.032, 12.846], [3.417, 13.032, 11.94], [2.798, 10.824, 10.786], [0.942, 11.524, 7.181], [12.342, 2.948, 14.193], [3.547, 10.275, 4.053], [11.301, 5.05, 13.277], [1.491, 5.952, 9.159], [8.166, 2.562, 8.277], [10.962, 0.881, 13.863], [6.928, 5.186, 2.473], [3.296, 3.091, 11.341], [0.861, 2.203, 4.895], [10.513, 12.527, 12.16], [7.766, 4.977, 8.418], [9.689, 5.888, 9.617], [9.796, 2.291, 6.45]], "Sb": [[3.863, 10.375, 14.513], [5.459, 5.28, 9.583], [5.951, 7.867, 11.313], [7.916, 5.998, 5.974], [6.79, 14.146, 13.839], [0.044, 8.079, 8.552], [8.656, 13.5, 7.862], [13.045, 6.57, 11.933], [12.91, 11.673, 1.382], [12.763, 3.571, 9.798], [8.448, 12.507, 1.049], [13.337, 13.843, 3.455], [11.683, 4.11, 5.898], [13.558, 9.135, 4.637], [14.405, 2.46, 12.476], [6.278, 13.793, 4.546], [9.455, 4.465, 2.07], [1.416, 12.754, 3.841], [6.399, 0.717, 7.331], [4.237, 3.307, 7.391], [11.282, 9.722, 2.874], [2.858, 5.737, 6.715], [11.2, 0.04, 6.673], [6.194, 3.989, 4.706], [4.046, 6.82, 0.43], [7.558, 10.082, 6.151], [12.067, 0.715, 9.361], [3.037, 13.845, 1.7], [9.275, 0.822, 9.996], [12.473, 3.165, 2.278], [0.317, 4.638, 5.883], [0.298, 1.534, 2.337], [0.377, 11.09, 9.763], [7.008, 4.687, 13.258], [11.959, 5.827, 8.209], [5.123, 4.234, 0.76], [5.947, 2.96, 11.199], [13.532, 5.895, 2.582], [9.736, 6.625, 0.162], [7.014, 11.2, 8.817]], "Te": [[5.714, 7.531, 6.823], [8.799, 12.36, 4.842], [2.474, 1.786, 13.436], [9.768, 4.006, 11.446], [0.829, 13.901, 10.484], [8.329, 1.989, 4.328], [8.247, 2.596, 0.136], [4.372, 1.563, 3.337], [9.969, 8.811, 7.011], [13.048, 11.392, 6.222], [9.579, 8.013, 11.141], [4.345, 9.347, 9.297], [9.714, 10.718, 13.832], [5.03, 14.301, 9.754], [2.043, 8.994, 12.556], [4.726, 12.1, 6.314], [12.72, 13.694, 12.924], [2.059, 8.964, 2.011], [10.896, 6.234, 4.24], [10.333, 14.556, 1.688], [3.628, 5.846, 3.834], [1.898, 9.112, 6.583], [6.402, 8.404, 14.223], [7.153, 7.779, 2.93], [1.248, 5.269, 0.721], [5.143, 11.842, 2.321], [1.732, 12.322, 14.03], [11.316, 11.584, 9.859], [14.276, 0.637, 6.631], [13.164, 8.728, 13.761], [5.864, 11.764, 12.608]]}}, "structure_relaxed_by_dft": {"cubic_cell_side_angstrom": 14.699, "positions_angstrom": {"Ge": [[3.692, 6.947, 12.509], [2.581, 13.584, 6.632], [12.009, 7.846, 1.303], [5.126, 8.262, 4.262], [3.026, 1.289, 5.629], [9.435, 9.938, 9.3], [9.157, 14.667, 12.503], [2.518, 14.534, 8.976], [0.485, 3.598, 8.375], [2.393, 2.245, 9.184], [2.264, 5.298, 11.445], [0.18, 10.678, 2.849], [0.329, 5.136, 12.897], [3.641, 12.545, 12.126], [2.688, 10.586, 10.932], [0.943, 11.433, 7.304], [12.384, 3.06, 14.254], [3.546, 10.333, 4.141], [11.373, 5.206, 13.386], [1.514, 5.721, 9.195], [8.262, 2.656, 8.218], [10.98, 0.996, 13.891], [7.001, 5.21, 2.498], [3.216, 3.061, 11.391], [0.914, 2.229, 4.774], [10.553, 12.588, 12.367], [7.771, 5.074, 8.344], [9.715, 5.885, 9.659], [10.098, 2.456, 6.543]], "Sb": [[3.941, 10.326, 0.091], [5.527, 5.543, 9.65], [5.866, 7.968, 11.345], [7.997, 6.247, 5.893], [6.845, 14.526, 13.828], [14.615, 7.78, 8.872], [8.854, 13.682, 8.012], [13.1, 6.744, 12.037], [12.978, 11.886, 1.433], [12.925, 3.631, 9.747], [8.366, 12.987, 1.13], [13.552, 14.027, 3.481], [12.048, 4.268, 5.899], [13.417, 9.339, 4.674], [14.4, 2.564, 12.517], [6.787, 14.552, 4.921], [9.562, 4.531, 2.017], [1.424, 12.8, 3.897], [6.496, 0.698, 7.655], [4.222, 2.953, 7.388], [11.186, 10.091, 2.895], [3.205, 5.693, 7.074], [11.45, 0.111, 6.746], [6.223, 4.215, 4.824], [3.949, 6.739, 0.473], [8.218, 10.424, 5.844], [12.165, 0.855, 9.483], [3.01, 13.848, 1.703], [9.377, 0.972, 10.043], [12.602, 3.204, 2.237], [0.659, 4.655, 5.909], [0.305, 1.566, 2.23], [0.292, 11.158, 9.897], [6.927, 4.658, 13.37], [12.064, 6.003, 8.211], [5.132, 4.199, 0.803], [5.849, 3.141, 11.172], [13.614, 5.95, 2.512], [9.818, 6.745, 0.193], [7.209, 11.365, 8.49]], "Te": [[5.972, 8.03, 6.764], [9.774, 12.48, 4.697], [2.334, 1.895, 13.548], [9.854, 4.096, 11.549], [0.584, 13.899, 10.532], [8.63, 2.246, 4.391], [8.337, 2.611, 0.03], [4.667, 1.249, 3.607], [10.308, 8.867, 7.086], [13.207, 11.65, 6.274], [9.441, 8.006, 11.118], [4.285, 9.353, 9.344], [9.592, 10.984, 14.218], [4.703, 14.16, 10.371], [1.923, 8.862, 12.744], [4.887, 12.336, 6.266], [12.743, 13.884, 12.989], [2.054, 9.039, 2.07], [10.9, 6.232, 4.226], [10.455, 0.11, 1.619], [3.855, 5.986, 3.921], [1.463, 8.872, 6.682], [6.242, 8.459, 14.639], [7.496, 7.768, 3.07], [1.09, 5.32, 0.658], [5.025, 11.828, 2.399], [1.785, 12.489, 14.116], [11.393, 11.496, 10.161], [14.353, 0.725, 6.551], [13.046, 8.895, 13.829], [6.019, 11.807, 12.986]]}}, "structure_as_vasp_had_left_it": {"cubic_cell_side_angstrom": 14.691, "positions_angstrom": {"Ge": [[3.748, 6.969, 12.528], [2.552, 13.66, 6.569], [12.013, 7.837, 1.256], [5.037, 8.181, 4.321], [3.044, 1.417, 5.677], [9.394, 9.95, 9.345], [9.134, 14.681, 12.51], [2.426, 14.597, 8.946], [0.432, 3.826, 8.515], [2.322, 2.348, 9.185], [2.309, 5.35, 11.444], [0.221, 10.677, 2.86], [0.338, 5.18, 12.893], [3.633, 12.523, 12.027], [2.685, 10.523, 10.894], [1.023, 11.473, 7.264], [12.365, 3.075, 14.253], [3.618, 10.421, 4.142], [11.37, 5.222, 13.383], [1.511, 5.988, 9.2], [8.247, 2.593, 8.208], [10.956, 1.007, 13.91], [7.013, 5.191, 2.517], [3.209, 3.065, 11.405], [0.891, 2.298, 4.818], [10.555, 12.62, 12.32], [7.8, 5.019, 8.416], [9.727, 5.906, 9.662], [10.073, 2.399, 6.539]], "Sb": [[3.957, 10.396, 0.075], [5.495, 5.343, 9.666], [5.946, 7.845, 11.322], [7.977, 6.157, 5.945], [6.816, 14.46, 13.833], [0.004, 8.051, 8.41], [8.822, 13.567, 7.961], [13.089, 6.758, 12.0], [13.034, 11.896, 1.434], [12.836, 3.532, 9.833], [8.377, 12.874, 1.081], [13.58, 14.02, 3.542], [11.951, 4.268, 5.92], [13.526, 9.256, 4.684], [14.397, 2.593, 12.53], [6.767, 14.458, 4.802], [9.585, 4.551, 2.035], [1.479, 12.798, 3.931], [6.508, 0.62, 7.559], [4.247, 3.094, 7.476], [11.307, 9.994, 2.87], [3.046, 5.681, 6.878], [11.464, 0.08, 6.738], [6.312, 4.054, 4.808], [4.149, 6.858, 0.482], [7.884, 10.285, 5.999], [12.146, 0.733, 9.522], [3.085, 13.953, 1.79], [9.329, 0.892, 10.02], [12.588, 3.206, 2.237], [0.467, 4.712, 5.953], [0.321, 1.587, 2.262], [0.291, 10.91, 9.833], [6.952, 4.582, 13.381], [12.063, 5.906, 8.305], [5.12, 4.224, 0.829], [5.845, 2.986, 11.25], [13.634, 5.972, 2.501], [9.789, 6.762, 0.187], [7.102, 11.322, 8.681]], "Te": [[5.827, 7.759, 6.861], [9.312, 12.436, 4.823], [2.333, 1.952, 13.604], [9.819, 4.12, 11.564], [0.542, 13.825, 10.482], [8.672, 2.176, 4.329], [8.308, 2.543, 0.133], [4.565, 1.365, 3.567], [10.157, 8.876, 7.089], [13.224, 11.572, 6.275], [9.583, 8.049, 11.16], [4.287, 9.224, 9.371], [9.641, 10.925, 14.105], [4.635, 14.205, 10.314], [1.969, 8.873, 12.797], [4.879, 12.361, 6.275], [12.748, 13.917, 12.96], [2.125, 9.089, 2.089], [10.839, 6.273, 4.261], [10.484, 0.022, 1.626], [3.801, 5.858, 3.91], [1.884, 9.084, 6.367], [6.422, 8.478, 14.51], [7.401, 7.757, 3.134], [1.115, 5.479, 0.65], [5.149, 11.93, 2.328], [1.881, 12.489, 14.086], [11.346, 11.61, 10.047], [14.335, 0.745, 6.576], [13.049, 8.915, 13.794], [6.034, 11.78, 12.866]]}}, "notes_on_the_results": {"why_null": "Values of youngs_modulus_gpa, bulk_modulus_gpa and shear_modulus_gpa that aren't known to be sound are left out."}, "run_times": ["melt and quench on a learned NEP in LAMMPS, and an anneal on PET-MAD-S 1.6, 6 runs (100 atoms): 920 to 1,494 s each on 4 vCPUs (AMD EPYC).", "r²SCAN+rVV10 relaxation in our DFT code, 6 runs (100 atoms): 59 to 252 s each on 8 vCPUs (AMD EPYC).", "r²SCAN optical spectrum and HSE06 levels in our DFT code, 6 runs (100 atoms): 117 to 228 s each on 16 vCPUs (AMD EPYC)."]}